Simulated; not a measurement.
{"material": "amorphous Si₆₃Al₃₂Ca₅ oxide", "family": "silicate glasses and oxynitrides", "design": {"base": "Si", "second": "Al", "second_percent": 32, "third": "Ca", "third_percent": 5, "fourth": null, "fourth_percent": 0, "nitrogen": 0}, "nominal_atomic_percent": {"Al": 11.47, "Ca": 1.79, "O": 64.16, "Si": 22.58}, "method": "One cell of this glass, which learned potentials quenched from the melt and DFT then relaxed. One cell's values scatter about the glass's. Springs kept the hot anions from pairing. So fast a quench leaves more disorder than a real glass has, and the composition may really crystallise or unmix. VASP then calculated the cells in r²SCAN+rVV10 at one k-point, without spin. A cell counts as relaxed if no force is over 0.15 eV/Å. A learned potential proposes how the ions follow a strain or a field, and directions in which it slides are pinned. That can leave one cell's modulus a fifth too high. The moduli are Voigt's averages, an upper bound. Neighbours are counted within 1.32 times the cation's usual distance to its three nearest anions, and their means are over the cations. The mean bond length averages each kind of bond's median. The formation energy is from the elements' crystals and molecules, whose runs had their own cutoff and k-meshes, with no correction. The electrons' responses are plain r²SCAN's. The spectrum is of independent electrons on a finer mesh, with the empty bands raised by HSE06's shift. Tauc's line is fitted where α is 30,000 to 200,000 per cm, and no gap is given where it ends well below the cells' lowest transitions. The index is at 633 nm, from ε∞ in a finite field, with that spectrum's dispersion.", "check_against_measurements": {"summary": "Against measurements on dense films and bulk glasses of oxides and oxynitrides, this method's mean error, and its root-mean-square error in a change, were: density 1% low and 5% (45 cases); Young's modulus 18% low and 21% (29 cases); index 1% high and 3% (34 cases); dielectric constant κ 3% low and 37% (76 cases); Tauc gap 13% low and 23% (31 cases, and 1 with no value). Over amorphous materials of all sorts, they were 1% high and 2% for 50 bond lengths, and 1% high and 13% for 53 coordination numbers. No formation energy or thermal conductivity was compared.", "properties": {"density": {"bar": "met", "least_change_taken_as_resolved": "12%"}, "Young's modulus": {"bar": "missed, with an error in a change of 21% (23% among films), against a bar of 11% and 64% for predicting no change", "least_change_taken_as_resolved": "26%"}, "refractive index": {"bar": "missed, with an error in a change of 4.1% among films, against a bar of 3.5% and 19% for predicting no change", "least_change_taken_as_resolved": "7%"}, "dielectric constant κ": {"bar": "missed, with an error in a change of 37% (45% among films), against a bar of 15% and 90% for predicting no change", "least_change_taken_as_resolved": "45%"}, "Tauc gap": {"bar": "missed, with an error in a change of 23%, against a bar of 9% and 39% for predicting no change", "least_change_taken_as_resolved": "26%"}, "mean bond length": {"bar": "missed, with an error in a change of 2.7% among films, against a bar of 2% and 22% for predicting no change", "least_change_taken_as_resolved": "4%"}, "mean coordination number": {"bar": "missed, with an error in a change of 13% (15% among films), against a bar of 10% and 69% for predicting no change", "least_change_taken_as_resolved": "17%"}}}, "atoms_in_the_cell": {"Al": 12, "Ca": 1, "O": 65, "Si": 23}, "density_g_per_cm3": 2.444, "youngs_modulus_gpa": 77.295, "mean_coordination": 4.139, "mean_bond_length_angstrom": 1.717, "formation_energy_ev_per_atom": -2.998, "static_dielectric_constant": 4.899, "refractive_index": 1.524, "tauc_gap_ev": 6.428, "bulk_modulus_gpa": 54.533, "shear_modulus_gpa": 30.581, "electronic_dielectric_constant": 2.294, "hse06_gap_between_levels_at_gamma_ev": 5.549, "failures": [], "structure_from_the_learned_potential": {"cubic_cell_side_angstrom": 11.159, "positions_angstrom": {"Al": [[9.706, 4.806, 2.811], [2.086, 1.688, 6.599], [10.16, 1.673, 9.385], [10.372, 7.996, 3.964], [0.659, 3.305, 4.448], [6.022, 3.643, 6.223], [0.334, 3.511, 0.273], [8.772, 4.715, 5.352], [1.779, 4.508, 2.125], [0.474, 7.079, 1.821], [6.865, 6.711, 0.137], [8.716, 2.095, 0.874]], "Ca": [[4.318, 2.469, 3.706]], "O": [[10.225, 6.543, 2.885], [3.94, 1.74, 1.749], [7.529, 10.071, 8.557], [7.998, 6.219, 5.86], [3.957, 8.516, 9.528], [2.128, 3.822, 3.673], [5.722, 0.885, 8.728], [9.505, 9.448, 3.557], [2.692, 7.83, 7.357], [4.676, 3.851, 0.34], [2.254, 6.962, 4.892], [1.877, 6.132, 1.671], [5.098, 6.253, 8.807], [9.075, 3.05, 2.382], [7.811, 0.866, 6.995], [7.069, 2.411, 0.555], [7.011, 5.001, 0.214], [3.716, 1.96, 10.196], [3.124, 4.624, 9.198], [3.527, 7.903, 2.718], [8.457, 1.172, 9.477], [8.755, 7.677, 7.85], [6.8, 7.858, 9.747], [5.433, 3.922, 7.792], [10.9, 8.15, 0.716], [1.865, 6.914, 9.675], [8.029, 5.005, 3.652], [6.411, 9.464, 5.13], [10.156, 2.424, 11.052], [1.038, 5.186, 7.831], [11.14, 4.301, 1.809], [5.775, 8.542, 7.603], [1.216, 0.315, 7.167], [0.577, 4.699, 10.253], [2.833, 1.14, 5.076], [5.815, 6.477, 3.095], [2.534, 9.664, 4.427], [4.552, 7.693, 5.537], [7.862, 3.421, 6.168], [9.362, 0.713, 2.131], [0.374, 0.613, 9.563], [5.824, 8.995, 2.548], [5.613, 4.607, 4.867], [8.656, 9.717, 1.076], [6.021, 3.877, 2.477], [7.314, 10.919, 3.127], [8.697, 1.522, 4.593], [1.338, 9.362, 8.986], [10.284, 7.62, 5.651], [5.31, 7.254, 0.702], [3.091, 11.098, 8.952], [3.631, 5.466, 6.733], [6.04, 2.012, 5.42], [2.077, 3.286, 0.771], [9.314, 8.837, 9.977], [4.738, 11.054, 3.863], [0.862, 8.233, 3.194], [4.225, 10.259, 6.29], [0.031, 1.843, 3.725], [10.27, 4.227, 4.441], [10.466, 2.989, 8.265], [9.95, 5.172, 6.806], [3.482, 2.072, 7.565], [0.896, 3.139, 6.226], [8.418, 7.18, 0.688]], "Si": [[5.046, 7.617, 2.232], [6.213, 3.759, 0.825], [3.254, 6.918, 6.157], [5.295, 7.825, 8.964], [7.619, 1.817, 5.739], [8.12, 8.653, 8.958], [4.079, 1.225, 8.818], [3.505, 10.839, 4.94], [1.67, 5.357, 9.32], [11.132, 4.094, 7.345], [9.271, 6.83, 6.594], [7.318, 0.521, 8.52], [5.258, 9.003, 6.167], [2.372, 8.18, 3.801], [1.468, 10.965, 8.684], [3.616, 2.608, 0.488], [9.378, 8.422, 0.375], [9.661, 1.842, 3.342], [6.389, 5.058, 3.535], [6.048, 10.103, 3.667], [2.448, 8.21, 8.918], [4.308, 4.99, 8.158], [8.716, 10.359, 2.527]]}}, "structure_relaxed_by_dft": {"cubic_cell_side_angstrom": 11.167, "positions_angstrom": {"Al": [[9.718, 4.814, 2.818], [2.086, 1.693, 6.596], [10.16, 1.685, 9.395], [10.379, 8.004, 3.965], [0.662, 3.31, 4.456], [6.029, 3.642, 6.233], [0.332, 3.515, 0.273], [8.78, 4.714, 5.357], [1.785, 4.511, 2.123], [0.481, 7.087, 1.825], [6.871, 6.716, 0.137], [8.727, 2.094, 0.883]], "Ca": [[4.321, 2.455, 3.707]], "O": [[10.239, 6.546, 2.886], [3.935, 1.742, 1.753], [7.525, 10.081, 8.598], [8.003, 6.217, 5.854], [3.96, 8.538, 9.533], [2.127, 3.82, 3.672], [5.719, 0.884, 8.729], [9.515, 9.454, 3.54], [2.701, 7.845, 7.36], [4.68, 3.854, 0.351], [2.261, 6.97, 4.895], [1.884, 6.139, 1.685], [5.088, 6.268, 8.815], [9.082, 3.058, 2.386], [7.812, 0.855, 7.005], [7.078, 2.406, 0.56], [7.017, 5.007, 0.235], [3.725, 1.971, 10.202], [3.125, 4.624, 9.209], [3.535, 7.918, 2.725], [8.458, 1.185, 9.48], [8.741, 7.686, 7.841], [6.807, 7.854, 9.756], [5.442, 3.93, 7.804], [10.912, 8.153, 0.718], [1.872, 6.924, 9.676], [8.038, 5.005, 3.655], [6.428, 9.481, 5.135], [10.158, 2.434, 11.062], [1.043, 5.192, 7.836], [11.153, 4.298, 1.815], [5.783, 8.555, 7.615], [1.222, 0.319, 7.169], [0.579, 4.707, 10.266], [2.839, 1.142, 5.079], [5.803, 6.462, 3.083], [2.537, 9.669, 4.441], [4.569, 7.698, 5.547], [7.867, 3.414, 6.167], [9.368, 0.721, 2.13], [0.372, 0.629, 9.569], [5.847, 8.982, 2.562], [5.623, 4.604, 4.876], [8.673, 9.74, 1.05], [6.025, 3.862, 2.488], [7.319, 10.927, 3.105], [8.697, 1.51, 4.597], [1.334, 9.375, 8.984], [10.29, 7.621, 5.649], [5.314, 7.263, 0.694], [3.087, 11.114, 8.963], [3.628, 5.473, 6.742], [6.035, 2.003, 5.439], [2.078, 3.292, 0.766], [9.33, 8.815, 9.974], [4.743, 11.054, 3.858], [0.859, 8.239, 3.199], [4.238, 10.272, 6.294], [0.025, 1.846, 3.748], [10.28, 4.232, 4.448], [10.477, 2.99, 8.267], [9.955, 5.18, 6.814], [3.475, 2.082, 7.572], [0.903, 3.143, 6.232], [8.417, 7.195, 0.699]], "Si": [[5.048, 7.619, 2.229], [6.22, 3.755, 0.835], [3.263, 6.929, 6.16], [5.3, 7.839, 8.976], [7.621, 1.805, 5.748], [8.123, 8.654, 8.965], [4.08, 1.231, 8.824], [3.512, 10.846, 4.942], [1.673, 5.365, 9.329], [11.143, 4.1, 7.349], [9.273, 6.834, 6.593], [7.316, 0.52, 8.532], [5.274, 9.014, 6.173], [2.371, 8.19, 3.801], [1.464, 10.979, 8.691], [3.614, 2.613, 0.488], [9.389, 8.426, 0.371], [9.664, 1.845, 3.351], [6.396, 5.055, 3.539], [6.061, 10.108, 3.664], [2.451, 8.226, 8.923], [4.309, 4.996, 8.168], [8.726, 10.368, 2.51]]}}, "run_times": ["melt and quench on the learned potential PET-MAD-S 1.6 (with VASP's single points, to correct its pressure), 6 runs (98 to 103 atoms): 6,638 to 7,447 s each on 4 vCPUs (AMD EPYC).", "r²SCAN+rVV10 relaxation in VASP, 6 runs (98 to 103 atoms): 307 to 793 s each on 16 vCPUs (AMD EPYC, Intel Xeon).", "r²SCAN response to a field in VASP, 4 runs (98 to 103 atoms): 1,073 to 1,875 s each on 16 vCPUs (AMD EPYC).", "r²SCAN+rVV10 force constants in VASP, 4 runs (98 to 103 atoms): 464 to 799 s each on 16 vCPUs (AMD EPYC).", "r²SCAN+rVV10 elastic constants in VASP, 6 runs (98 to 103 atoms): 690 to 1,431 s each on 16 vCPUs (AMD EPYC, Intel Xeon).", "HSE06 levels in VASP, 4 runs (98 to 103 atoms): 157 to 206 s each on 16 vCPUs (AMD EPYC).", "r²SCAN optical spectrum in VASP, 4 runs (98 to 103 atoms): 373 to 742 s each on 16 vCPUs (AMD EPYC, Intel Xeon)."]}